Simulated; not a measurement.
{"material": "Zr2PbC", "space_group": "P6_3/mmc (194)", "method": "Plane-wave PAW DFT in our DFT code, on a perfect, fully ordered crystal, which may really be disordered, or stable only at another pressure or temperature. The main method, r²SCAN, relaxed it at 0 K within its space group, and searched its primitive cell for a lower electronic or magnetic state. Its Fermi surface is in r²SCAN, PBEsol, LAK (the meta-GGA of Lebeda, Aschebrock and Kümmel), HSE06 and r²SCAN with spin–orbit coupling, all from that structure and any moments, with no further search. Spin–orbit coupling is left out unless it's named. The interpolated bands were cut into sheets at a row of energies, for a thermal mean at 295 K, and Chambers's formula was summed over the electrons' semiclassical orbits on them, without magnetic breakdown. Except in any section on phonons, the scattering isn't calculated. Every state is assumed to have either the same mean free path λ or the same relaxation time, whose size then cancels from the weak-field Hall coefficient. In r²SCAN with spin–orbit coupling the sheets are the program's coarser ones, since the run with the usual ones failed. The Hall tensors for assumed scattering in r²SCAN with spin–orbit coupling, at 295 K, and any bands' parts of them, come instead from further runs, in which our own code summed the weak-field limit of Chambers's formula over the sheets' triangles, with no orbits. Those sheets were cut at the usual accuracy, though in r²SCAN with spin–orbit coupling without the program's optional refinement.", "definitions": "The Hall tensor R is that of E = (R B) × J, and is negative for electrons. Its mean is a third of its trace. The Hall density is 1/|eR|, from that mean, and counts the carriers only for a single round pocket. ρλ is the resistivity times an equal path, and its mean is that of the mean conductivity. The Hall mobility is the size of the mean R over the mean resistivity, so in an anisotropic metal it mixes directions. It's left out where the anisotropy is extreme, or puts it above the mobility for every choice of axes. The ballistic conductance is per area of the named plane. x lies along a, y in the plane of a and b, and z at right angles to both.", "tests": "Our tests, as shares of a Hall tensor's largest component (or of 0.5e-10 m³/C, if that is more), for assumed scattering: in the main method, finer meshes and sheets moved about 4,000 metals' tensors at 0 K by a median 0.3%, about one in 100 by over 10%, and the worst by 56%. Our own sum over the triangles stands in for the orbits where the usual sheets failed, where ρλ differs over tenfold between directions, or where the tensors at 0 and 295 K lie very far apart. In PBEsol, VASP with BoltzTraP2 repeated 131 cells of up to 8 atoms within a median 2.5% for equal paths and 5% for equal times, though a tenth were over about 20% off, and the worst 73%. The finer settings moved the mean transverse magnetoresistance at 100 T nm by a median 0.3% of itself and up to 20%, where it's over 0.001%. HSE06's k-mesh is twice as coarse as the others', and neither it nor the phonons' meshes were tested.", "lab_check": "Our Hall coefficients missed their lab check, which was fixed beforehand for equal paths. In 15 nonmagnetic compounds at room temperature, two of them silicides and none an aluminide, the main method's differed from the measured ones by a median 59%, with one sign wrong, and 5 of 14 elements' signs were wrong too. For equal times the compounds' differed by 57%, with no sign wrong. With the phonons' own scattering they differed by 39%, with no sign wrong, in the 14 that gave a value. Most of the measurements are of films or were read off figures, and three doubtful ones were left out. Other studies of three of our worst misses, which we looked for only afterwards, differ from those used by up to tenfold and lie nearer to ours, so these figures may overstate our errors up to twofold.", "series": ["Crystals in P6_3/mmc with 2 C, 2 Pb and 4 X in the primitive cell: Hall coefficients", "Crystals in P6_3/mmc with 2 C, 4 Zr and 2 X in the primitive cell: Hall coefficients"], "doubts": ["Some of these results are doubtful; see the notes after them."], "with_the_phonons'_scattering": "Its phonons weren't calculated, so its stability is unchecked too.", "Hall_coefficient_at_295_K_for_assumed_scattering_1e-10_m3_C": {"r²SCAN": {"equal_mean_free_paths": {"field along a": -3.1, "field along c": -2.01, "mean": -2.74}, "equal_relaxation_times": {"field along a": -5.91, "field along c": -1.73, "mean": -4.52}}, "PBEsol": {"equal_mean_free_paths": {"field along a": -3.25, "field along c": -2.18, "mean": -2.9}, "equal_relaxation_times": {"field along a": -6.02, "field along c": -2.0, "mean": -4.68}}, "LAK": {"equal_mean_free_paths": {"field along a": -2.96, "field along c": -1.97, "mean": -2.63}, "equal_relaxation_times": {"field along a": -5.85, "field along c": -1.65, "mean": -4.45}}, "HSE06": {"equal_mean_free_paths": {"field along a": -3.13, "field along c": -2.04, "mean": -2.77}, "equal_relaxation_times": {"field along a": -5.63, "field along c": -1.65, "mean": -4.3}}, "r²SCAN with spin–orbit coupling": {"equal_mean_free_paths": {"field along a": -4.91, "field along c": -2.12, "mean": -3.98}, "equal_relaxation_times": {"field along a": -8.1, "field along c": -1.45, "mean": -5.88}}}, "its_mean_for_equal_paths": {"sign": "All 5 methods with a value have it negative, though they share that assumption.", "range_across_methods_1e-10_m3_C": 1.35, "as_percent_of_their_mean_size": 45.0}, "from_that_mean": {"r²SCAN": {"sign": "as of electrons", "Hall_density_1e22_per_cm3": 2.28, "Hall_density_per_atom": 0.426, "Hall_mobility_for_each_nm_of_path_cm2_V_s": 1.96}, "PBEsol": {"sign": "as of electrons", "Hall_density_1e22_per_cm3": 2.15, "Hall_density_per_atom": 0.402, "Hall_mobility_for_each_nm_of_path_cm2_V_s": 2.04}, "LAK": {"sign": "as of electrons", "Hall_density_1e22_per_cm3": 2.38, "Hall_density_per_atom": 0.444, "Hall_mobility_for_each_nm_of_path_cm2_V_s": 1.89}, "HSE06": {"sign": "as of electrons", "Hall_density_1e22_per_cm3": 2.25, "Hall_density_per_atom": 0.421, "Hall_mobility_for_each_nm_of_path_cm2_V_s": 1.97}, "r²SCAN with spin–orbit coupling": {"sign": "as of electrons", "Hall_density_1e22_per_cm3": 1.57, "Hall_density_per_atom": 0.293, "Hall_mobility_for_each_nm_of_path_cm2_V_s": 2.68}}, "by_band_in_r²SCAN_for_equal_paths": {"about": "The bands near the Fermi level, upwards in energy, but for those with next to no part. Two that a screw axis sticks together on a face of the zone count as one.", "bands": [{"percent_of_the_conductivity": 12.1, "part_of_the_mean_Hall_coefficient_1e-10_m3_C": 0.313}, {"percent_of_the_conductivity": 22.9, "part_of_the_mean_Hall_coefficient_1e-10_m3_C": 0.555}, {"percent_of_the_conductivity": 59.7, "part_of_the_mean_Hall_coefficient_1e-10_m3_C": -1.64}, {"percent_of_the_conductivity": 5.2, "part_of_the_mean_Hall_coefficient_1e-10_m3_C": -1.96}]}, "magnetoresistance": {"about": "The rise of the resistivity in a field, in % and to no finer than 0.001, for equal paths. It depends only on the field times the path. A mean is over fields and currents along x, y and z. These values have no lab check.", "transverse_mean": {"r²SCAN": {"100 T nm": 1.3, "1000 T nm": 36.0}, "PBEsol": {"100 T nm": 1.3, "1000 T nm": 36.0}, "LAK": {"100 T nm": 1.4, "1000 T nm": 37.0}, "HSE06": {"100 T nm": 1.3, "1000 T nm": 36.0}, "r²SCAN with spin–orbit coupling": {"100 T nm": 3.0, "1000 T nm": 88.0}}, "longitudinal_mean": {"r²SCAN": {"100 T nm": 0.71, "1000 T nm": 11.0}, "PBEsol": {"100 T nm": 0.71, "1000 T nm": 11.0}, "LAK": {"100 T nm": 0.73, "1000 T nm": 12.0}, "HSE06": {"100 T nm": 0.67, "1000 T nm": 11.0}, "r²SCAN with spin–orbit coupling": {"100 T nm": 0.55, "1000 T nm": 11.0}}, "in_r²SCAN_at_100_T_nm": {"field along x": {"current along x": 0.38, "current along y": 0.62, "current along z": 2.2}, "field along y": {"current along x": 0.62, "current along y": 0.38, "current along z": 2.2}, "field along z": {"current along x": 1.2, "current along y": 1.2, "current along z": 1.4}}}, "Fermi_surface": {"r²SCAN": {"rho_lambda_1e-16_ohm_m2": {"along a": 10.8, "along c": 35.0, "mean": 14.0}, "mean_speed_1e5_m_s": 6.93, "ballistic_conductance_1e15_S_m2": {"(0001)": 0.272, "(10-10)": 0.622, "(11-20)": 0.621, "(10-11)": 0.617}}, "PBEsol": {"rho_lambda_1e-16_ohm_m2": {"along a": 11.0, "along c": 33.6, "mean": 14.2}, "mean_speed_1e5_m_s": 6.41, "ballistic_conductance_1e15_S_m2": {"(0001)": 0.277, "(10-10)": 0.61, "(11-20)": 0.606, "(10-11)": 0.605}}, "LAK": {"rho_lambda_1e-16_ohm_m2": {"along a": 10.7, "along c": 35.8, "mean": 13.9}, "mean_speed_1e5_m_s": 7.09, "ballistic_conductance_1e15_S_m2": {"(0001)": 0.27, "(10-10)": 0.628, "(11-20)": 0.627, "(10-11)": 0.622}}, "HSE06": {"rho_lambda_1e-16_ohm_m2": {"along a": 10.8, "along c": 35.2, "mean": 14.0}, "mean_speed_1e5_m_s": 7.82, "ballistic_conductance_1e15_S_m2": {"(0001)": 0.27, "(10-10)": 0.62, "(11-20)": 0.618, "(10-11)": 0.615}}, "r²SCAN with spin–orbit coupling": {"rho_lambda_1e-16_ohm_m2": {"along a": 11.0, "along c": 47.2, "mean": 14.8}, "mean_speed_1e5_m_s": 6.56, "ballistic_conductance_1e15_S_m2": {"(0001)": 0.21, "(10-10)": 0.599, "(11-20)": 0.6, "(10-11)": 0.593}}}, "at_0_K": {"Hall_coefficient_1e-10_m3_C": {"r²SCAN": {"equal_mean_free_paths": {"field along a": -3.01, "field along c": -2.03, "mean": -2.69}, "equal_relaxation_times": {"field along a": -5.88, "field along c": -1.75, "mean": -4.5}}}, "largest_change_of_a_component_with_finer_meshes_and_sheets_in_r²SCAN": {"equal_mean_free_paths": {"1e-10_m3_C": 0.004, "percent_of_the_largest_component": 0.1}, "equal_relaxation_times": {"1e-10_m3_C": 0.005, "percent_of_the_largest_component": 0.1}}}, "copper_calculated_likewise": {"Hall_coefficient_at_295_K_1e-10_m3_C": {"with_the_phonons'_scattering": {"r²SCAN": -0.399, "PBEsol": -0.389, "RPBE": -0.477}, "equal_mean_free_paths": {"r²SCAN": -0.357, "PBEsol": -0.358, "LAK": -0.35, "HSE06": -0.375}, "equal_relaxation_times": {"r²SCAN": -0.452, "PBEsol": -0.453, "LAK": -0.444, "HSE06": -0.472}}, "transverse_magnetoresistance_at_100_T_nm_percent": {"r²SCAN": 0.027, "PBEsol": 0.027, "LAK": 0.027, "HSE06": 0.028}}, "structure_in_r²SCAN": {"conventional_cell": {"lengths_A": [3.4083, 3.4083, 14.8485], "angles_deg": [90.0, 90.0, 120.0]}, "primitive_vectors_A": [[3.4083, 0.0, 0.0], [-1.7041, 2.9517, 0.0], [0.0, 0.0, 14.8485]], "fractional_sites": [["Zr", 0.3333, 0.6667, 0.5823], ["Zr", 0.6667, 0.3333, 0.0823], ["Zr", 0.6667, 0.3333, 0.4177], ["Zr", 0.3333, 0.6667, 0.9177], ["Pb", 0.3333, 0.6667, 0.25], ["Pb", 0.6667, 0.3333, 0.75], ["C", 0.0, 0.0, 0.0], ["C", 0.0, 0.0, 0.5]]}, "notes_on_the_results": {"doubts": ["In r²SCAN its ρλ differs 3.2-fold between directions, so a polycrystal's Hall coefficient can lie far from this mean."]}, "run_times": ["r²SCAN relaxation of the crystal, with a search for lower electronic states, in our DFT code (8 atoms): 43 s on 32 vCPUs (AMD EPYC).", "r²SCAN Fermi sheets at 295 K, with their orbits in a magnetic field, in our DFT code (8 atoms): 383 s on 16 vCPUs (Intel Xeon).", "r²SCAN Fermi sheets at 0 K, with their orbits in a magnetic field, in our DFT code, 2 runs (8 atoms): 45 to 101 s each on 16 vCPUs (Intel Xeon).", "PBEsol Fermi sheets at 295 K, with their orbits in a magnetic field, in our DFT code (8 atoms): 124 s on 16 vCPUs (Intel Xeon).", "LAK Fermi sheets at 295 K, with their orbits in a magnetic field, in our DFT code (8 atoms): 85 s on 16 vCPUs (AMD EPYC).", "HSE06 Fermi sheets at 295 K, with their orbits in a magnetic field, in our DFT code (8 atoms): 263 s on 16 vCPUs (Intel Xeon).", "r²SCAN with spin–orbit coupling Fermi sheets at 295 K, with their orbits in a magnetic field, in our DFT code, in which at least one calculation stopped for want of memory: 188 s on 16 vCPUs (Intel Xeon).", "r²SCAN with spin–orbit coupling Fermi sheets at 295 K, with their orbits in a magnetic field, in our DFT code (8 atoms): 25 s on 16 vCPUs (AMD EPYC 9R45).", "r²SCAN with spin–orbit coupling Fermi sheets at 295 K, for the sum over their triangles, in our DFT code (8 atoms): 108 s on 16 vCPUs (Intel Xeon)."]}